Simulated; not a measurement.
{"formula": "Y3SbSe6", "space_group": "Cmc2_1", "property": "electric field gradients and quadrupole couplings", "method": {"name": "r²SCAN+rVV10", "program": "dft", "known_error": "In our tests on 74 crystals, 83 quadrupole couplings of various elements lay typically 10% from the measured ones, and within 25% four times in five, though small ones can be far off."}, "notes": ["The gradients are for atoms at rest. Vzz is the tensor's principal value of largest size. A coupling is the size of eQVzz/h, for the isotope's tabulated quadrupole moment Q (Stone, IAEA, INDC(NDS)-0833, 2021). A site's number counts its element's sites in the structure's order.", "Spin–orbit coupling is left out, which can move the gradients at and beside Sb. In our tests it moved some heavy elements' by next to nothing, and Bi's in Bi₂Se₃ by over half.", "The remaining notes are on the crystal's structure and ground state.", "Without spin–orbit coupling, a narrow gap in r²SCAN+rVV10 of a compound of Sb, Te, Hg or Tl can be too wide as well as too narrow."], "caution": "Some of these results are doubtful; see the notes after them.", "structure": {"cell": {"a": 11.007, "b": 13.876, "c": 7.023}, "sites": [["Y", "4a", 0, 0.0931, 0], ["Y", "8b", 0.1834, 0.3999, 0.1039], ["Sb", "4a", 0, 0.3205, 0.6194], ["Se", "4a", 0, 0.2662, 0.2422], ["Se", "4a", 0, 0.4914, 0.8708], ["Se", "8b", 0.1664, 0.0343, 0.2967], ["Se", "8b", 0.1693, 0.2323, 0.8218]], "relaxed_in": "r²SCAN+rVV10", "starting_structure": "a calculated one from the Alexandria database"}, "values": {"sites": {"Y1": {"Vzz_1e21_V_per_m2": 2.46, "asymmetry": 0.02}, "Y2": {"Vzz_1e21_V_per_m2": 4.89, "asymmetry": 0.99}, "Sb": {"Vzz_1e21_V_per_m2": -3.79, "asymmetry": 0.54, "Vzz_axis": "at 46° to its shortest bond (to Se)", "isotope": "121Sb", "quadrupole_coupling_size_MHz": 49.8, "highest_NQR_line_MHz": 14.2}, "Se1": {"Vzz_1e21_V_per_m2": 17.8, "asymmetry": 0.02}, "Se2": {"Vzz_1e21_V_per_m2": 11.2, "asymmetry": 0.39}, "Se3": {"Vzz_1e21_V_per_m2": 2.05, "asymmetry": 0.93}, "Se4": {"Vzz_1e21_V_per_m2": 27.2, "asymmetry": 0.35}}}, "ground_state": {"method": "r²SCAN+rVV10", "program": "dft", "energy_above_hull_meV_per_atom": 71, "magnetic_order": "none"}, "notes_on_the_results": {"notes": ["By Löwdin's projections, Sb's p orbital along the axis of Vzz holds 0.84 electrons, and the two across it 0.80 each on average. These counts move charge from anions to cations, so they compare only between sites with like neighbours, and to about 0.03 electron. In our tests an imbalance of under 0.2 electron followed the gradient poorly.", "Where the asymmetry is near 1, Vzz's sign and axis say little."]}, "run_times": {"this_property": ["r²SCAN+rVV10 single point with electric field gradients (20 atoms, 90 k-points): 33 s on 16 vCPUs (Intel Xeon).", "r²SCAN+rVV10 single point (20 atoms, 90 k-points): 46 s on 16 vCPUs (Intel Xeon).", "Together these used 21 vCPU-minutes."]}}